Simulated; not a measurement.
{"formula": "Ba2V3O8(OH)", "space_group": "P2_1/m", "property": "refractive index and optical absorption", "method": {"name": "r²SCAN+U by independent particles, moved to HSE06's gap, without excitons, local fields, phonons or spin–orbit coupling", "program": "dft", "known_error": "We have no test on magnets, and in our tests on 54 other crystals with direct gaps over 1.2 eV, it missed the refractive index measured below the gap by 3% on average."}, "notes": ["In a magnet one shift for all transitions is crude, and those within an ion's own shell, which colour many such crystals, are missing.", "The onsets share the error of HSE06's gap. In our tests on seven magnetic oxides of Ti or V, HSE06's gap was 0.9 to 2.2 eV wider than the measured one.", "The remaining notes are on the crystal's structure and ground state.", "In our tests on oxides, the gap in r²SCAN with a U missed measured ones by 0.5 eV on average, and was about as often too wide as too narrow.", "r²SCAN+U can choose the wrong magnetic order, or give one to a crystal that really has none."], "caution": "Some of these results are doubtful; see the notes after them.", "structure": {"cell": {"a": 7.887, "b": 6.154, "c": 9.18, "beta": 112.9}, "sites": [["Ba", "2e", 0.2624, 0.25, 0.7546], ["Ba", "2e", 0.6778, 0.25, 0.5878], ["V", "2a", 0, 0, 0], ["V", "2e", 0.0484, 0.25, 0.3339], ["V", "2e", 0.4361, 0.25, 0.1711], ["O", "2e", 0.1934, 0.25, 0.0483], ["O", "2e", 0.2699, 0.25, 0.4577], ["O", "2e", 0.5516, 0.25, 0.0507], ["O", "2e", 0.8243, 0.25, 0.9357], ["O", "2e", 0.9228, 0.25, 0.4447], ["O", "4f", 0.0071, 0.0125, 0.2189], ["O", "4f", 0.498, 0.03, 0.2909], ["H", "2e", 0.7229, 0.25, 0.9731]], "relaxed_in": "r²SCAN+U (U = 1 eV on V)", "starting_structure": "a measured one from the Crystallography Open Database"}, "values": {"refractive_index_at_long_wavelengths": 1.96, "electronic_permittivity": 3.85, "refractive_index_at_589_nm": 2.01, "refractive_index_at_589_nm_by_polarisation": {"along b": 1.98, "nearly perpendicular to the bc plane": 1.98, "at 8° from c": 2.07}, "birefringence_at_long_wavelengths": 0.081, "birefringence_at_589_nm": 0.089, "abbe_number": 30, "onset_of_direct_absorption_at_1_per_μm_eV": 3.97, "onset_above_band_gap_eV": 0.83, "onset_of_direct_absorption_at_10_per_μm_eV": 4.37, "direct_absorption_at_589_nm_per_μm": 0, "efficiency_of_an_ideal_solar_cell_0.5_μm_thick_by_direct_absorption_percent": 0.3}, "ground_state": {"method": "r²SCAN+U", "program": "dft", "energy_above_hull_meV_per_atom": 0, "magnetic_order": "antiferromagnetic"}, "notes_on_the_results": {"notes": ["Every transition is moved up by 1.49 eV, which makes the least direct gap 3.17 eV, as in HSE06. The band gap in HSE06 is 3.14 eV, and without phonons nothing is absorbed between the two.", "The transition across r²SCAN+U's least direct gap, at Γ, is forbidden or nearly so: its Kane energy 2|p|²/m is under 0.01 eV. No transition at that point up to 3.0 eV higher has a mean Kane energy of 1 eV.", "Direct absorption that is under 1 per μm, but can still matter in a thick piece, begins at the least direct gap of 3.17 eV.", "Some polarisation reaches 1 per μm at 3.49 eV, but from 3.56 to 3.94 eV none does, and only at 4.15 eV do they all. The first polarisation lies along b and the last nearly perpendicular to the bc plane, 90° apart. In between, the strongest absorption falls back to 0.00 per μm, at 3.66 eV.", "Up to 10 eV, the mean ε₂, smoothed, has peaks of 0.64 at 4.4 eV, 3.7 at 6.2 eV and 5.7 at 9.3 eV.", "Sunlight (AM1.5G) offers 1.2 mA/cm² above the band gap of 3.14 eV, of which a film 500 nm thick on a mirror, with no reflection at its front, absorbs 0.1. With only the radiative loss of a perfect absorber with that gap, a film's efficiency would be 0.3%.", "A weaker band lies below the main absorption, and the onset at 1 per μm may be either's."]}, "run_times": {"this_property": ["HSE06 single point with band energies (30 atoms, 24 k-points, bands at 5 k-points, spin-polarised): 2.9 min on 16 vCPUs (AMD EPYC).", "r²SCAN+U single point with independent-particle optics, 2 runs (30 atoms, 100 k-points, spin-polarised): 2.5 min (1 k-point for the optics, 93 empty bands) and 67 min (139 empty bands) on 16 vCPUs (AMD EPYC).", "Together these used 19 vCPU-hours."]}}